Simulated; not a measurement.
{"formula": "Li4BeH6", "space_group": "Cc", "property": "electric field gradients and quadrupole couplings", "method": {"name": "r²SCAN", "program": "dft", "known_error": "In our tests on 74 crystals, 83 quadrupole couplings of various elements lay typically 10% from the measured ones, and within 25% four times in five, though small ones can be far off."}, "notes": ["The gradients are for atoms at rest. Vzz is the tensor's principal value of largest size. A coupling is the size of eQVzz/h, for the isotope's tabulated quadrupole moment Q (Stone, IAEA, INDC(NDS)-0833, 2021). A site's number counts its element's sites in the structure's order.", "Our tests had no ²H.", "The remaining notes are on the crystal's structure and ground state.", "The gap in r²SCAN is typically 20 to 30% too narrow, by our tests."], "values": {"sites": {"Li1": {"Vzz_1e21_V_per_m2": -0.07, "asymmetry": 0.34, "Vzz_axis": "at 23° to the line to its nearest atom, an H", "isotope": "7Li", "quadrupole_coupling_size_MHz": 0.067, "highest_NQR_line_MHz": 0.034}, "Li2": {"Vzz_1e21_V_per_m2": 0.115, "asymmetry": 0.59, "Vzz_axis": "towards a neighbouring H", "isotope": "7Li", "quadrupole_coupling_size_MHz": 0.112, "highest_NQR_line_MHz": 0.059}, "Li3": {"Vzz_1e21_V_per_m2": -0.107, "asymmetry": 0.74, "Vzz_axis": "at 26° to the line to its nearest atom, an H", "isotope": "7Li", "quadrupole_coupling_size_MHz": 0.104, "highest_NQR_line_MHz": 0.056}, "Li4": {"Vzz_1e21_V_per_m2": -0.122, "asymmetry": 0.58, "Vzz_axis": "at 23° to the line to its nearest atom, an H", "isotope": "7Li", "quadrupole_coupling_size_MHz": 0.118, "highest_NQR_line_MHz": 0.062}, "Be": {"Vzz_1e21_V_per_m2": 0.095, "asymmetry": 0.67, "isotope": "9Be", "quadrupole_coupling_size_MHz": 0.122, "highest_NQR_line_MHz": 0.065}, "H1": {"Vzz_1e21_V_per_m2": 0.68, "asymmetry": 0.3, "isotope": "2H", "quadrupole_coupling_size_MHz": 0.047, "highest_NQR_line_MHz": 0.039}, "H2": {"Vzz_1e21_V_per_m2": 0.75, "asymmetry": 0.29, "isotope": "2H", "quadrupole_coupling_size_MHz": 0.052, "highest_NQR_line_MHz": 0.042}, "H3": {"Vzz_1e21_V_per_m2": 0.77, "asymmetry": 0.22, "isotope": "2H", "quadrupole_coupling_size_MHz": 0.053, "highest_NQR_line_MHz": 0.043}, "H4": {"Vzz_1e21_V_per_m2": -0.098, "asymmetry": 0.43, "isotope": "2H", "quadrupole_coupling_size_MHz": 0.0068, "highest_NQR_line_MHz": 0.0058}, "H5": {"Vzz_1e21_V_per_m2": 0.83, "asymmetry": 0.45, "isotope": "2H", "quadrupole_coupling_size_MHz": 0.057, "highest_NQR_line_MHz": 0.049}, "H6": {"Vzz_1e21_V_per_m2": 0.115, "asymmetry": 0.71, "isotope": "2H", "quadrupole_coupling_size_MHz": 0.008, "highest_NQR_line_MHz": 0.0074}}}, "structure": {"cell": {"a": 9.112, "b": 5.125, "c": 9.211, "beta": 112.44}, "sites": [["Li", "4a", 0, 0.0921, 0], ["Li", "4a", 0.1278, 0.3075, 0.3455], ["Li", "4a", 0.3072, 0.3757, 0.6847], ["Li", "4a", 0.346, 0.1098, 0.9927], ["Be", "4a", 0.0662, 0.2222, 0.7494], ["H", "4a", 0.1077, 0.4534, 0.6841], ["H", "4a", 0.1295, 0.26, 0.9165], ["H", "4a", 0.1387, 0.0013, 0.2106], ["H", "4a", 0.3207, 0.244, 0.505], ["H", "4a", 0.3978, 0.2944, 0.1836], ["H", "4a", 0.4473, 0.2853, 0.8818]], "relaxed_in": "r²SCAN", "starting_structure": "a calculated one from the Alexandria database"}, "ground_state": {"method": "r²SCAN", "program": "dft", "energy_above_hull_meV_per_atom": 20, "magnetic_order": "none"}, "run_times": {"this_property": ["r²SCAN single point with electric field gradients (22 atoms, 192 k-points): 10 s on 16 vCPUs (Intel Xeon)."]}}